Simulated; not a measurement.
{"formula": "Ir2CuSi", "space_group": "Fm-3m", "property": "Bader charges", "method": {"name": "r²SCAN, with Bader's analysis of the density", "program": "our DFT code", "known_error": "In our tests on over 100 crystals, our DFT code's and VASP's mean charges of an element differed by 0.01 e in the median, and by about 0.3 e at most, in perchlorates, where our DFT code's match a calculation with all the electrons."}, "notes": ["A Bader charge is not an oxidation state: in a salt it's usually smaller, and in an alloy it also counts how the atoms share the space.", "Our own script averages the atoms' charges, and gives any maximum of the density on a bond between two like atoms of a non-metal or metalloid to those atoms.", "Electrons between the atoms, as in an electride, count as an atom's unless the density has a maximum there.", "The values leave out spin–orbit coupling."], "values": {"mean_charges_e": {"Ir": -0.82, "Cu": 0.37, "Si": 1.27}, "mean_basin_volumes_Å3": {"Ir": 16.7, "Cu": 8.9, "Si": 8.5}}, "structure": {"cell": {"a": 5.88}, "sites": [["Ir", "8c", 0.25, 0.25, 0.25], ["Cu", "4a", 0, 0, 0], ["Si", "4b", 0.5, 0.5, 0.5]], "relaxed_in": "r²SCAN", "starting_structure": "a calculated one from the Alexandria database"}, "ground_state": {"method": "r²SCAN", "program": "our DFT code", "energy_above_hull_meV_per_atom": 67, "magnetic_order": "none"}, "run_times": {"this_property": ["Our DFT code, r²SCAN single point with Bader charges (4 atoms, 16×16×16 k-mesh): 11 s on 4 vCPUs (AMD EPYC)."]}}